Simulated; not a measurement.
{"formula": "C10H6CuN4O4", "space_group": "P2_1/c", "property": "electric field gradients and quadrupole couplings", "method": {"name": "r²SCAN+rVV10", "program": "dft", "known_error": "In our tests on 74 crystals, none a known magnet or with a U, 83 quadrupole couplings lay typically 10% from the measured ones, but small ones can be far off, and in four salts with nearly degenerate d orbitals Fe's Mössbauer splittings were mostly 1.6 to 3 times too large."}, "notes": ["The gradients are for atoms at rest. Vzz is the tensor's principal value of largest size. A coupling is the size of eQVzz/h, for the isotope's tabulated quadrupole moment Q (Stone, IAEA, INDC(NDS)-0833, 2021). A site's number counts its element's sites in the structure's order.", "The gradients are those of the magnetic state, whose order, uneven filling of the orbitals or slight distortion can give a site a gradient or an asymmetry that the structure's symmetry forbids. Where it makes a site's atoms differ, the largest is given. An NQR line leaves out the hyperfine field of that order, which would split it.", "Our tests had no ²H, and no ¹⁴N in a molecule. Where water or a CH₃, NH₃ or NH₄ group turns, a measured coupling is an average, and can be far smaller.", "The remaining notes are on the crystal's structure and ground state.", "r²SCAN binds monovalent Cu in oxides too weakly against divalent Cu and the metal, by about 0.1 eV for each Cu atom in our test against measurement. So it makes Cu₂O unstable against CuO and Cu, though the real one is stable.", "Without a U, the gap in r²SCAN+rVV10 of a compound with moments on an open d shell can be several times too narrow.", "r²SCAN+rVV10 can choose the wrong magnetic order, or give one to a crystal that really has none."], "caution": "The crystal's structure or ground state is in some doubt; see the notes after the results.", "values": {"sites": {"Cu": {"Vzz_1e21_V_per_m2": -6.66, "asymmetry": 0.6, "Vzz_axis": "at 88° to its shortest bond (to O)", "isotope": "63Cu", "quadrupole_coupling_size_MHz": 35.4, "highest_NQR_line_MHz": 18.8}, "C1": {"Vzz_1e21_V_per_m2": 4.09, "asymmetry": 0.78}, "C2": {"Vzz_1e21_V_per_m2": 3.41, "asymmetry": 0.16}, "C3": {"Vzz_1e21_V_per_m2": 4.37, "asymmetry": 0.61}, "C4": {"Vzz_1e21_V_per_m2": 2.73, "asymmetry": 0.8}, "C5": {"Vzz_1e21_V_per_m2": 3.39, "asymmetry": 0.36}, "O1": {"Vzz_1e21_V_per_m2": 9.94, "asymmetry": 0.78, "isotope": "17O", "quadrupole_coupling_size_MHz": 6.16, "highest_NQR_line_MHz": 1.69}, "O2": {"Vzz_1e21_V_per_m2": -14.5, "asymmetry": 0.18, "isotope": "17O", "quadrupole_coupling_size_MHz": 8.98, "highest_NQR_line_MHz": 2.68}, "N1": {"Vzz_1e21_V_per_m2": -5.68, "asymmetry": 0.16, "isotope": "14N", "quadrupole_coupling_size_MHz": 2.81, "highest_NQR_line_MHz": 2.22}, "N2": {"Vzz_1e21_V_per_m2": -9.7, "asymmetry": 0.33, "isotope": "14N", "quadrupole_coupling_size_MHz": 4.8, "highest_NQR_line_MHz": 4.0}, "H1": {"Vzz_1e21_V_per_m2": 2.78, "asymmetry": 0.04, "isotope": "2H", "quadrupole_coupling_size_MHz": 0.192, "highest_NQR_line_MHz": 0.146}, "H2": {"Vzz_1e21_V_per_m2": 2.65, "asymmetry": 0.04, "isotope": "2H", "quadrupole_coupling_size_MHz": 0.183, "highest_NQR_line_MHz": 0.139}, "H3": {"Vzz_1e21_V_per_m2": 2.71, "asymmetry": 0.05, "isotope": "2H", "quadrupole_coupling_size_MHz": 0.187, "highest_NQR_line_MHz": 0.143}}}, "structure": {"cell": {"a": 5.112, "b": 13.039, "c": 7.338, "beta": 91.19}, "sites": [["Cu", "2a", 0, 0, 0], ["C", "4e", 0.0174, 0.2274, 0.0474], ["C", "4e", 0.0842, 0.6762, 0.9904], ["C", "4e", 0.3241, 0.6714, 0.0825], ["C", "4e", 0.3344, 0.6559, 0.607], ["C", "4e", 0.4525, 0.5572, 0.6798], ["O", "4e", 0.3065, 0.0221, 0.157], ["O", "4e", 0.3289, 0.0574, 0.7467], ["N", "4e", 0.1093, 0.6438, 0.5122], ["N", "4e", 0.4498, 0.7446, 0.6417], ["H", "4e", -0.0202, 0.6082, 0.9455], ["H", "4e", 0.1967, 0.2163, 0.1267], ["H", "4e", 0.4168, 0.5985, 0.1128]], "relaxed_in": "r²SCAN+rVV10", "starting_structure": "a measured one from the Crystallography Open Database"}, "ground_state": {"method": "r²SCAN+rVV10", "program": "dft", "energy_above_hull_meV_per_atom": 232, "magnetic_order": "ferromagnetic", "kind_of_order_is_decided_in_this_method": false}, "notes_on_the_results": {"notes": ["By Löwdin's projections, Cu's d orbitals hold 9.31 electrons, and dxy + dx²−y² − (dxz + dyz)/2 − dz² is −0.55, with z along the axis of Vzz. These counts move charge from anions to cations, so they compare only between sites with like neighbours, and to about 0.03 electron. A positive imbalance makes Vzz more positive, but uneven p orbitals, which aren't counted, often outweigh it.", "The remaining notes are on the crystal's structure and ground state.", "Its volume ends 6% smaller than in the measured structure from which it began. The calculation leaves out thermal and zero-point expansion.", "The magnetic order is undecided, since the lowest states are too close to rank with confidence."]}, "run_times": {"this_property": ["r²SCAN+rVV10 single point with electric field gradients (50 atoms, 80 k-points, spin-polarised): 91 s on 16 vCPUs (Intel Xeon).", "r²SCAN+rVV10 single point (50 atoms, 80 k-points, spin-polarised): 81 s on 16 vCPUs (AMD EPYC).", "Together these used 46 vCPU-minutes."]}}